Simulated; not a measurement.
{"formula": "Cs2KInF6", "space_group": "Fm-3m", "property": "relaxed structure and formation energy", "method": {"name": "r²SCAN", "program": "dft", "known_error": "On oxides and halides in our tests, it missed measured formation enthalpies by 0.07 eV per atom and volumes by 1% on average. Its competing phases and elements may have used any of our builds. Put on one zero, their energies agreed within 0.13 meV per atom in nine of ten, but about one magnetic run in fifty ended in another state."}, "notes": ["A learned potential took the relaxation's first steps, and DFT finished it. No distortion of lower symmetry was looked for, except any that an order of spins or orbitals brings, so the crystal may be unstable against one.", "The hull is built from a list of measured and predicted phases of these elements, in the same method. Most of those were relaxed by a learned potential and then loosely by DFT, which in a few left the potential's cell as it was.", "The formation energy is relative to bcc Cs, bcc K, tetragonal In and F₂ molecules.", "Our list of phases has no other structure of this formula, so none was compared.", "The relaxed crystal is itself among the listed phases, one from the Materials Project.", "The gap of a halide in r²SCAN is typically 25 to 35% too narrow, by our tests."], "values": {"formation_energy_eV_per_atom": -3.024, "energy_above_hull_meV_per_atom": 0, "cohesive_energy_eV_per_atom": 4.01, "band_gap_eV": 6.58, "gap_is_direct": false, "least_direct_gap_eV": 6.69, "density_g_per_cm3": 4.47, "volume_Å3_per_atom": 19.84, "magnetic_order": "none", "dimensions_of_bonding": 3, "is_polar": false, "nearest_neighbours_Å": {"In–F": 2.08, "K–F": 2.55, "Cs–F": 3.28}, "neighbours": {"Cs": "12 F at 3.28 Å [CsF₁₂ cuboctahedron]", "K": "6 F at 2.55 Å [KF₆ octahedron]", "In": "6 F at 2.08 Å [InF₆ octahedron]", "F": "1 In at 2.08 Å, 1 K at 2.55 Å and 4 Cs at 3.28 Å"}, "lowest_mixture_of_other_formulas": [{"formula": "Cs3InF6", "space_group": "P2_1/c", "share_of_atoms": 0.667, "formation_energy_eV_per_atom": -2.979, "structure_is_from": "OQMD"}, {"formula": "K3InF6", "space_group": "P2_1/c", "share_of_atoms": 0.333, "formation_energy_eV_per_atom": -2.995, "structure_is_from": "OQMD"}], "energy_above_that_mixture_meV_per_atom": -39}, "structure": {"cell": {"a": 9.258}, "sites": [["Cs", "8c", 0.25, 0.25, 0.25], ["K", "4a", 0, 0, 0], ["In", "4b", 0.5, 0.5, 0.5], ["F", "24e", 0.2752, 0, 0]], "relaxed_in": "r²SCAN", "before_relaxation": {"source": "a calculated one from the Materials Project", "space_group": "Fm-3m", "cell": {"a": 9.453}, "sites": [["Cs", "8c", 0.25, 0.25, 0.25], ["K", "4a", 0, 0, 0], ["In", "4b", 0.5, 0.5, 0.5], ["F", "24e", 0.276, 0, 0]]}}, "notes_on_the_results": {"notes": ["No moments survive from a start with parallel spins.", "The band gap is indirect, from L to Γ. The least direct gap lies at Γ."]}, "run_times": {"relaxation_and_ground_state": ["r²SCAN single point, 2 runs (10 atoms): 6 s (4×4×4 k-mesh, spin-polarised) and 7 s (6×6×6 k-mesh) on 4 vCPUs (Intel Xeon).", "r²SCAN relaxation (10 atoms, 4×4×4 k-mesh, 3 steps): 7 s on 4 vCPUs (Intel Xeon).", "r²SCAN single point with band energies, 2 runs (10 atoms, 4×4×4 k-mesh): 5 s (bands at 12 k-points) and 6 s (bands at 32 k-points) on 4 vCPUs.", "Together these used 2.1 vCPU-minutes."]}}